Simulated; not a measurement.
{"formula": "ScFe6Ge6", "space_group": "P6/mmm", "property": "altermagnetism and spin splitting", "method": {"name": "r²SCAN", "program": "dft", "known_error": "Its classing of a given order agreed with a second analysis for all 137 antiferromagnets in our tests, so it is as sure as the calculated order and structure."}, "notes": ["The remaining notes are on the crystal's structure and ground state.", "r²SCAN can give a metal moments that are too large, or that the real one lacks, and can choose the wrong order."], "values": {"is_altermagnet": false, "largest_spin_moment_within_a_sphere_μB": 2.52, "best_other_order_less_best_altermagnet_meV_per_magnetic_atom": -295}, "measured": ["Measured: ordered moment 1.52 μB (for Fe, 2 K, powder neutron diffraction)."], "structure": {"cell": {"a": 5.065, "c": 8.101}, "sites": [["Sc", "1a", 0, 0, 0], ["Fe", "6i", 0.5, 0, 0.2491], ["Ge", "2c", "1/3", "2/3", 0], ["Ge", "2d", "1/3", "2/3", 0.5], ["Ge", "2e", 0, 0, 0.3414]], "relaxed_in": "r²SCAN", "starting_structure": "a calculated one from the Materials Project"}, "ground_state": {"method": "r²SCAN", "program": "dft", "energy_above_hull_meV_per_atom": 0, "magnetic_order": "antiferromagnetic"}, "notes_on_the_results": {"notes": ["In the calculated order, spins are parallel out to 2.53 Å, and opposed in all of the Fe–Fe pairs at 4.04 Å and in all at 4.07 Å. The real crystal's pattern can be another.", "It isn't an altermagnet, since an inversion takes one spin's atoms to the other's, which makes the two spins' bands the same at every k-point. Of the orders that were searched, the best altermagnet lies 295 meV per Fe higher. That compares the best order of each sort on the structure and k-points of the search's rougher runs, and so leaves out what each gains by relaxing."]}}